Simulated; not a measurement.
{"formula": "FeSb2S4", "space_group": "Pnma", "property": "relaxed structure and ground state", "method": {"name": "r²SCAN+D3", "program": "dft", "in_general": "The crystal is relaxed with density functional theory in a plane-wave PAW code, using r²SCAN+D3, with spin. That is r²SCAN, a meta-GGA functional, with the D3(BJ) correction for dispersion forces. DFT starts from a learned potential's guess (PET-MAD or PET-OMat) where that lies near the starting structure, and from the starting structure too where the guess goes far. A few collinear magnetic orders are tried wherever a moment survives, and the relaxation keeps the starting symmetry unless such an order lowers it. All this is at 0 K, for perfectly ordered crystals, without zero-point energy, spin–orbit coupling or a Hubbard U. D3 adds an attraction between pairs of atoms, whose strength goes by their elements and their numbers of neighbours. It is used with Becke–Johnson damping and without its three-body term. D4 has one, but its pair terms differ too, since they depend on charges and have other fitted numbers. In the binding between layers, chains or molecules, that difference outweighed the triples in about half of 38 crystals that we compared. For some elements the pairs' strength can change abruptly with the number of neighbours, which put steps of up to 75 meV per atom in the energies of their measured crystals as we scaled the cells. Such steps turned up with Cr, Mn, Fe, Co, Ni, Ge, Mo, Tc, Ru, Pd, In, Sn, W, Re, Tl and Pb, though seldom with some of them."}, "notes": ["The dispersion term of r²SCAN+D3 can change abruptly with an atom's number of neighbours. As we scaled measured crystals' cells, this put steps of up to 43 meV per atom in the energies of some with Fe. We didn't check this crystal or its elements' references for such a step. One could make its cell and energy wrong."], "caution": "Some of these results are doubtful; see the notes after them.", "structure": {"cell": {"a": 11.431, "b": 3.74, "c": 14.073}, "sites": [["Fe", "4c", 0.1829, 0.25, 0.167], ["Sb", "4c", 0.038, 0.25, 0.6138], ["Sb", "4c", 0.3582, 0.25, 0.4354], ["S", "4c", 0.0761, 0.25, 0.3112], ["S", "4c", 0.1988, 0.25, 0.7274], ["S", "4c", 0.2721, 0.25, 0.0075], ["S", "4c", 0.4512, 0.25, 0.5961]], "relaxed_in": "r²SCAN+D3", "starting_structure": "a measured one from the Crystallography Open Database", "before_relaxation": {"space_group": "Pnma", "cell": {"a": 11.401, "b": 3.758, "c": 14.148}, "sites": [["Fe", "4c", 0.1834, 0.25, 0.1652], ["Sb", "4c", 0.0388, 0.25, 0.6145], ["Sb", "4c", 0.3554, 0.25, 0.4371], ["S", "4c", 0.078, 0.25, 0.3158], ["S", "4c", 0.1955, 0.25, 0.7298], ["S", "4c", 0.2764, 0.25, 0.0055], ["S", "4c", 0.4506, 0.25, 0.5954]]}}, "values": {"volume_Å3_per_atom": 21.49, "density_g_per_cm3": 4.72, "formation_energy_eV_per_atom": -0.374, "band_gap_eV": 0.62, "least_direct_gap_eV": 0.67, "magnetic_order": "antiferromagnetic", "net_spin_moment_μB_per_formula_unit": 0.0, "largest_atomic_spin_moment_μB": 3.34}, "measured": ["Measured at an unlisted temperature: a = 11.401 Å, b = 3.758 Å and c = 14.148 Å (Lemoine et al., Acta Crystallographica C, 1991; COD 9011372). The relaxed volume is 0.8% smaller. In the measured cell, the relaxed fractional coordinates put every atom within 0.07 Å of its measured place."], "notes_on_the_results": {"notes": ["Relaxed FeSb₂S₄: space group Pnma, 28 atoms in the primitive cell, 21.49 Å³ per atom, 4.72 g/cm³", "Neighbours: Fe has 6 S at 2.37 to 2.62 Å [FeS₆ octahedron, uneven bonds, angles 84 to 99°]. Sb1 has 5 S (1 at 2.44, 2 at 2.51 and 2 at 3.23 Å) [SbS₃ trigonal pyramid; 1 more S at 3.49 Å]. Sb2 has 5 S (1 at 2.50, 2 at 2.60 and 2 at 2.91 Å). S1 has 1 Fe at 2.37 Å and 2 Sb at 2.51 Å. S2 has 1 Sb at 2.44 Å and 2 Fe at 2.46 Å. S3 has 1 Fe at 2.47 Å and 4 Sb (2 at 2.60 and 2 at 3.23 Å). S4 has 3 Sb (1 at 2.50 and 2 at 2.91 Å) and 2 Fe at 2.62 Å. The shortest Fe–Fe distance is 3.74 Å, Sb–Sb 3.74 Å and Fe–Sb 3.77 Å.", "The strongest bonds, judged by their lengths, form a three-dimensional network, which would be layers without the Sb–S bonds of 2.91 Å or more.", "Formation energy: −0.374 eV per atom, from ferromagnetic bcc Fe (space group Im-3m), rhombohedral Sb (space group R-3m) and orthorhombic S₈ (space group Fddd).", "D3's coefficients for Fe aren't steady in this crystal. As its lengths go from 85% to 102%, their change moves D3's energy by 21 meV per atom, by the program s-dftd3. In our tests of HSE06+D3, crystals in which it moved by over 8 meV per atom typically came out 2% larger in volume than in r²SCAN+rVV10, and others 3% smaller. So this cell and its energy may be false.", "Magnetism: antiferromagnetic, with no net moment. Spins are opposed in all of the Fe–Fe pairs at 3.74 Å. The moments within atomic spheres, whose radii are about 0.4 of each atom's shortest bond and so grow with it, are Fe ±3.34, S3 ±0.04 μB.", "This is the lowest state found from 11 collinear starts. On the structure relaxed from parallel spins, rougher runs with fewer k-points give the states these energies in meV per Fe, by the share of Fe–Fe pairs that are opposed: this order (all at 3.74 Å, all at 6.21 Å and half at 6.51 Å), −32; all at 3.74 Å, half at 6.21 Å and half at 6.51 Å, −31; all at 3.74 Å, none at 6.21 Å and half at 6.51 Å, −29; none at 3.74 Å, half at 6.21 Å and all at 6.51 Å, −19.6; parallel, 0. With each relaxed and with the full k-points, this state lies 36 meV per Fe below parallel spins. The list leaves out further states, from −19.2 up.", "Band gap (r²SCAN+D3): 0.62 eV, indirect. The least direct gap is 0.67 eV. That is in the zone of the magnetic cell, which is twice as large as the crystal's primitive cell and folds its bands."], "on_the_method": {"caveats": ["D3's coefficients for Fe aren't steady in this crystal. As its lengths go from 85% to 102%, their change moves D3's energy by 21 meV per atom, by the program s-dftd3. In our tests of HSE06+D3, crystals in which it moved by over 8 meV per atom typically came out 2% larger in volume than in r²SCAN+rVV10, and others 3% smaller. So this cell and its energy may be false.", "D3's coefficients change steeply with this crystal's size, which may have given it a false cell, energy, modulus or magnetic order."]}}, "run_times": {"this_calculation": ["The learned potential PET-OMat, first guess at the structure, which DFT may not use (28 atoms): 8 s on 4 vCPUs (Intel Xeon).", "r²SCAN+D3 single point, 2 runs (28 atoms): 11 s (24 k-points, light settings) and 31 s (20 k-points, spin-polarised) on 4 vCPUs (AMD EPYC).", "r²SCAN+D3 single point, 12 runs (spin-polarised): from 8 s (28 atoms, 24 k-points, light settings) to 26 s (56 atoms, 12 k-points, light settings) on 16 vCPUs, summing to 3.1 min.", "r²SCAN+D3 relaxation, 4 runs (spin-polarised): from 21 s (28 atoms, 72 k-points, 2 steps) to 73 s (56 atoms, 16 k-points, 8 steps) on 16 vCPUs (AMD EPYC), summing to 3.5 min.", "r²SCAN+D3 single point with band energies, 3 runs (56 atoms, 45 k-points, spin-polarised): from 73 s (bands at 28 k-points) to 2.8 min (bands at 75 k-points) on 16 vCPUs (AMD EPYC), summing to 5.5 min.", "s-dftd3, D3 dispersion energies at several volumes (28 atoms): 1 s on 4 vCPUs (Intel Xeon).", "Together these used 3.3 vCPU-hours."]}}